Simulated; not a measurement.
{"material": "amorphous SiO₂/largely crystalline HfO₂ with an oxide layer of 50% Ho and 50% Lu", "family": "dipole layers between amorphous silica and largely crystalline hafnia", "design": {"dopant": "Lu", "codopant": "Ho", "share": 50}, "added_cations_1e14_per_cm2": {"Ho": 3.63, "Lu": 3.63}, "method": "Learned potentials made this structure. NEP89 quenched the two films, and PET-MAD relaxed them, and then, with every mass set to 25 u, melted the middle of the stack at 5000 K, held it at 3200 K for 4.5 ps, cooled it to 1400 K in 9 ps and then to 100 K, and relaxed it. r²SCAN in our DFT code at 500 eV (PAW, Γ point, dipole correction) then relaxed it for up to 12 steps, towards 0.12 eV/Å. Atoms tagged 0 stayed where the potentials put them, and those tagged 2 moved as one body. The undoped stacks' and crystalline oxides' values were calculated beforehand in our DFT code, with the same PAW files. A threshold shift is the vacuum step of a blank, which is the same stack with a layer of HfO₂, less this stack's. The learned potential is poor for open 4f shells, so it melted Y in place of Ho, and only the DFT relaxation tells the two apart. There Ho is trivalent, with its 4f electrons held in the core, so their levels are left out of the gap.", "check_against_measurements": "This method missed its check: for six elements, differences between mean shifts were 0.32 V off, where 0.25 was allowed and predicting no change gives 0.44. That supports a large change's direction, and not its size. The other quantities are unchecked. No measured shift was compared for Ho. No measured shift was compared for Lu.", "limits": "There is no silicon channel, gate metal or fixed charge, and the layer was put at the interface by hand. The potentials have no explicit long-range electrostatics. PET-MAD's energies favour large dipoles more than r²SCAN's do, so it probably exaggerates differences between layers. The slab's free faces can set its gap. The melt's height is fixed by an assumed volume for each oxide, which the added thickness mostly repeats.", "note": "This is one small glass. Its step scatters from glass to glass by 0.6 to 1.2 V, depending on the layer, so only the mean of many is a prediction. A state's shares are as our DFT code divides it among the atoms, and another division would give other shares.", "caution": "Some of these results are doubtful; see the notes after them.", "zero_of_the_shifts": "The blank only adds HfO₂ to HfO₂, which should shift nothing, yet its vacuum step lies 0.26 ± 0.05 V from that of the stack with no layer, for an unknown cause. So the zero of these shifts is unsure by about that much, and those from the blank were mostly more negative than the measured ones. This layer's mean shift is negative from the blank and positive from the stack with no layer, so the calculation doesn't show which way it moves a threshold.", "threshold_shift_of_all_cells_V": {"mean": -0.219, "standard_error": 0.072, "cells": 128, "mean_from_the_stack_with_no_layer": 0.046}, "r2SCAN": {"vacuum_step_hafnia_less_silica_eV": -0.521, "slab_gap_eV": 4.022, "highest_filled_state_shares": {"O": 0.94, "Si": 0.01, "Hf": 0.01, "Lu": 0.02, "Ho": 0.01}, "lowest_empty_state_shares": {"O": 0.4, "Si": 0.01, "Hf": 0.59, "Lu": 0.0, "Ho": 0.0}, "threshold_shift_V": -0.65, "largest_force_left_eV_per_angstrom": 0.117, "dopants": {"Ho": {"effective_coordination_number": 4.9, "oxygen_bond_angstrom": 2.238, "share_of_its_oxygens_on_Si": 0.4, "share_of_its_oxygens_on_Hf": 0.67}, "Lu": {"effective_coordination_number": 5.26, "oxygen_bond_angstrom": 2.198, "share_of_its_oxygens_on_Si": 0.24, "share_of_its_oxygens_on_Hf": 0.81}}, "Si_O_Si_bridges": 41, "oxygens_on_one_Si": 14, "O_O_bonds": 0}, "structure_from_the_learned_potentials": {"cell_angstrom": [10.5, 10.5, 29.0], "elements": "O O O O O Si Si O O O O O O O Si O O Si O O O Si Si Si Si O O Si O O O Si O Si O O O O O O O Si O O O Si O Si O O Si Si O O Si O Si O O Si Si O O O Si O Si O O Si O Si Hf Hf Hf Hf Hf O O O O Hf O O Hf O Hf Hf Hf O O O O Hf O Hf O O O O O O O O O O O O O O O Hf Hf O Hf O Hf O O O Hf O Hf O O O O Hf O Hf O Hf Hf Hf O O O O O O O O O Hf Lu O Ho Ho Lu O Lu Ho Ho O O O O O O O O O Lu O", "tags": "11101111001111100001111010001011000001101101100001000001001011000110000121212121212221212211122211122221221121121221221211112211111121221221221111111111111111111111", "positions_angstrom": [[3.13, 8.353, 12.768], [2.474, 7.643, 10.277], [2.194, 4.701, 9.925], [6.349, 4.383, 5.638], [6.95, 8.922, 9.193], [3.346, 7.308, 11.601], [2.546, 4.488, 11.504], [4.895, 7.058, 11.228], [3.03, 7.819, 5.991], [0.044, 4.913, 8.369], [10.222, 0.401, 9.654], [3.434, 4.283, 15.242], [1.475, 2.103, 10.377], [6.496, 4.954, 11.389], [2.825, 1.215, 10.627], [4.617, 9.996, 6.159], [5.6, 1.878, 5.645], [1.66, 4.864, 8.425], [2.139, 3.711, 7.393], [6.36, 7.348, 19.629], [7.484, 7.386, 11.364], [9.831, 5.164, 20.125], [2.472, 8.902, 9.284], [7.954, 4.515, 5.903], [6.294, 6.412, 10.768], [3.749, 8.804, 8.34], [10.024, 2.492, 7.324], [2.183, 3.877, 5.772], [6.077, 2.667, 10.163], [4.959, 3.397, 7.718], [9.838, 1.517, 11.902], [3.561, 5.711, 16.097], [3.728, 3.622, 5.342], [8.817, 10.15, 6.039], [9.662, 0.844, 5.307], [1.021, 2.878, 5.177], [1.15, 9.013, 8.337], [4.095, 3.943, 11.511], [6.428, 6.408, 9.155], [2.187, 6.271, 7.83], [0.628, 5.344, 19.259], [5.642, 3.578, 11.524], [5.723, 0.973, 8.117], [9.424, 8.525, 9.852], [2.484, 10.192, 10.212], [6.803, 7.678, 8.19], [1.872, 5.429, 5.363], [10.202, 9.527, 8.821], [5.679, 7.827, 7.021], [3.455, 1.178, 12.07], [5.149, 3.364, 6.09], [10.038, 2.383, 5.696], [9.385, 9.998, 7.54], [8.171, 4.303, 7.518], [5.798, 0.552, 6.535], [3.722, 1.868, 9.457], [9.48, 3.697, 8.266], [8.848, 3.365, 5.156], [1.566, 3.693, 12.423], [4.233, 8.568, 6.825], [7.935, 8.722, 10.485], [9.403, 2.936, 9.748], [7.244, 10.468, 6.155], [8.555, 5.945, 5.386], [9.135, 7.288, 6.105], [2.621, 5.986, 12.204], [5.128, 2.265, 8.863], [8.223, 7.359, 7.464], [0.26, 7.228, 6.283], [1.817, 6.752, 6.319], [8.934, 8.699, 5.304], [10.425, 1.79, 10.416], [0.875, 1.477, 23.407], [4.467, 4.959, 19.677], [3.47, 3.228, 22.322], [8.728, 10.424, 17.257], [8.718, 6.727, 22.299], [4.654, 1.198, 17.794], [2.353, 4.976, 22.027], [3.679, 6.763, 20.146], [7.598, 4.978, 22.015], [9.072, 5.317, 15.517], [4.841, 3.232, 23.796], [7.283, 10.222, 23.832], [6.135, 1.476, 23.419], [8.354, 3.723, 14.767], [3.471, 6.729, 22.32], [7.418, 3.583, 18.224], [8.716, 10.227, 22.298], [2.027, 3.225, 23.844], [2.385, 6.682, 15.62], [9.722, 8.762, 13.269], [5.576, 9.364, 14.537], [6.135, 4.977, 23.416], [10.085, 3.227, 23.774], [0.879, 4.975, 23.409], [1.037, 2.604, 19.291], [8.942, 6.557, 20.192], [8.176, 8.569, 17.824], [4.88, 1.484, 21.837], [4.88, 8.478, 21.836], [7.284, 6.728, 23.83], [2.026, 6.728, 23.836], [3.697, 10.214, 20.202], [7.599, 8.477, 22.012], [10.127, 1.481, 21.818], [7.557, 9.888, 11.484], [9.027, 3.712, 20.005], [10.128, 8.481, 21.819], [6.289, 9.993, 19.734], [0.231, 4.355, 16.514], [6.137, 8.475, 23.414], [5.15, 10.079, 16.4], [7.283, 3.228, 23.832], [0.879, 8.478, 23.407], [3.747, 3.169, 20.133], [3.468, 10.23, 22.319], [4.839, 10.23, 23.791], [8.906, 10.262, 20.176], [2.025, 10.228, 23.84], [10.161, 0.232, 13.688], [7.866, 6.98, 15.253], [5.12, 1.255, 19.748], [2.253, 2.44, 16.786], [10.086, 6.728, 23.774], [4.839, 6.729, 23.796], [8.629, 1.861, 18.102], [7.915, 8.51, 19.764], [9.754, 10.176, 15.654], [4.716, 8.533, 19.644], [0.143, 0.239, 18.12], [1.451, 3.988, 17.983], [8.716, 3.228, 22.299], [10.002, 1.493, 19.564], [2.352, 1.48, 22.024], [10.128, 4.976, 21.821], [8.286, 5.262, 17.431], [2.354, 8.481, 22.026], [4.878, 4.982, 21.836], [6.421, 2.71, 19.7], [10.083, 10.233, 23.773], [7.599, 1.477, 22.021], [7.06, 0.424, 16.312], [4.251, 2.721, 16.425], [1.346, 0.515, 16.282], [4.79, 1.558, 14.986], [1.276, 3.802, 14.541], [7.599, 8.618, 13.809], [6.656, 6.783, 17.237], [0.594, 1.76, 14.654], [7.713, 1.411, 11.737], [1.219, 7.588, 13.952], [3.607, 10.288, 13.723], [3.231, 10.15, 15.968], [3.322, 4.937, 17.718], [0.053, 5.748, 14.226], [1.45, 9.844, 14.149], [5.072, 8.544, 17.652], [8.079, 0.663, 13.674], [6.23, 3.19, 16.646], [6.0, 5.068, 18.556], [6.298, 2.696, 12.696], [6.978, 2.149, 14.84], [5.049, 6.222, 16.078]]}, "structure_after_r2SCAN": {"cell_angstrom": [10.5, 10.5, 29.0], "elements": "O O O O O Si Si O O O O O O O Si O O Si O O O Si Si Si Si O O Si O O O Si O Si O O O O O O O Si O O O Si O Si O O Si Si O O Si O Si O O Si Si O O O Si O Si O O Si O Si Hf Hf Hf Hf Hf O O O O Hf O O Hf O Hf Hf Hf O O O O Hf O Hf O O O O O O O O O O O O O O O Hf Hf O Hf O Hf O O O Hf O Hf O O O O Hf O Hf O Hf Hf Hf O O O O O O O O O Hf Lu O Ho Ho Lu O Lu Ho Ho O O O O O O O O O Lu O", "tags": "11101111001111100001111010001011000001101101100001000001001011000110000121212121212221212211122211122221221121121221221211112211111121221221221111111111111111111111", "positions_angstrom": [[3.0, 8.568, 12.802], [2.445, 7.727, 10.323], [2.131, 4.755, 9.946], [6.349, 4.383, 5.638], [6.972, 8.961, 9.153], [3.294, 7.47, 11.686], [2.484, 4.61, 11.54], [4.867, 7.294, 11.301], [3.03, 7.819, 5.991], [0.044, 4.913, 8.369], [10.236, 0.422, 9.646], [3.204, 4.982, 15.267], [1.447, 2.149, 10.442], [6.376, 5.086, 11.372], [2.823, 1.281, 10.589], [4.617, 9.996, 6.159], [5.6, 1.878, 5.645], [1.66, 4.864, 8.425], [2.139, 3.711, 7.393], [5.996, 8.08, 19.701], [7.457, 7.483, 11.349], [9.518, 5.972, 20.097], [2.474, 8.944, 9.289], [7.954, 4.515, 5.903], [6.215, 6.566, 10.803], [3.749, 8.804, 8.34], [10.024, 2.492, 7.324], [2.183, 3.877, 5.772], [6.013, 2.738, 10.154], [4.959, 3.397, 7.718], [9.768, 1.629, 11.889], [3.331, 6.416, 16.122], [3.728, 3.622, 5.342], [8.817, 10.15, 6.039], [9.662, 0.844, 5.307], [1.021, 2.878, 5.177], [1.15, 9.013, 8.337], [4.005, 4.0, 11.472], [6.342, 6.478, 9.184], [2.187, 6.271, 7.83], [0.324, 6.1, 19.226], [5.554, 3.7, 11.481], [5.723, 0.973, 8.117], [9.416, 8.569, 9.885], [2.486, 10.263, 10.17], [6.803, 7.678, 8.19], [1.872, 5.429, 5.363], [10.202, 9.527, 8.821], [5.679, 7.827, 7.021], [3.569, 1.278, 11.976], [5.149, 3.364, 6.09], [10.038, 2.383, 5.696], [9.385, 9.998, 7.54], [8.171, 4.303, 7.518], [5.798, 0.552, 6.535], [3.659, 1.916, 9.367], [9.48, 3.697, 8.266], [8.848, 3.365, 5.156], [1.5, 3.867, 12.503], [4.233, 8.568, 6.825], [7.914, 8.807, 10.487], [9.369, 2.941, 9.73], [7.244, 10.468, 6.155], [8.555, 5.945, 5.386], [9.135, 7.288, 6.105], [2.659, 6.094, 12.233], [5.104, 2.269, 8.853], [8.223, 7.359, 7.464], [0.26, 7.228, 6.283], [1.817, 6.752, 6.319], [8.934, 8.699, 5.304], [10.401, 1.81, 10.416], [0.552, 2.312, 23.396], [4.229, 5.808, 19.654], [3.147, 4.062, 22.311], [8.578, 11.1, 17.332], [8.395, 7.562, 22.287], [4.429, 1.91, 17.758], [2.03, 5.81, 22.015], [3.334, 7.572, 20.14], [7.275, 5.813, 22.003], [8.884, 5.878, 15.494], [4.518, 4.066, 23.784], [6.96, 11.056, 23.821], [5.812, 2.31, 23.407], [8.182, 4.268, 14.753], [3.148, 7.564, 22.308], [7.173, 4.266, 18.186], [8.393, 11.062, 22.286], [1.704, 4.059, 23.832], [2.142, 7.383, 15.664], [9.562, 9.193, 13.458], [5.429, 9.911, 14.633], [5.812, 5.812, 23.404], [9.762, 4.061, 23.762], [0.556, 5.809, 23.398], [0.78, 3.389, 19.333], [8.627, 7.359, 20.175], [7.864, 9.287, 17.85], [4.557, 2.318, 21.825], [4.557, 9.312, 21.824], [6.961, 7.562, 23.818], [1.702, 7.562, 23.824], [3.352, 11.02, 20.176], [7.276, 9.311, 22.0], [9.804, 2.315, 21.806], [7.532, 10.01, 11.46], [8.723, 4.507, 20.01], [9.805, 9.316, 21.808], [5.938, 10.762, 19.743], [0.028, 4.984, 16.516], [5.814, 9.309, 23.402], [4.98, 10.766, 16.44], [6.96, 4.063, 23.82], [0.556, 9.313, 23.395], [3.496, 4.022, 20.092], [3.145, 11.065, 22.307], [4.516, 11.065, 23.779], [8.564, 11.062, 20.138], [1.701, 11.062, 23.828], [10.067, 0.672, 13.813], [7.678, 7.556, 15.269], [4.788, 2.052, 19.736], [2.068, 3.16, 16.804], [9.763, 7.563, 23.762], [4.516, 7.563, 23.784], [8.446, 2.602, 18.053], [7.509, 9.317, 19.782], [9.676, 10.729, 15.795], [4.359, 9.313, 19.639], [-0.042, 0.982, 18.224], [1.239, 4.734, 18.012], [8.393, 4.063, 22.288], [9.746, 2.279, 19.587], [2.029, 2.314, 22.012], [9.804, 5.81, 21.81], [8.084, 5.911, 17.406], [2.031, 9.316, 22.014], [4.555, 5.816, 21.825], [6.196, 3.378, 19.657], [9.76, 11.068, 23.761], [7.276, 2.311, 22.009], [6.913, 1.071, 16.347], [4.079, 3.374, 16.327], [1.21, 1.194, 16.415], [4.631, 2.162, 14.943], [1.095, 4.33, 14.579], [7.429, 9.169, 13.866], [6.459, 7.46, 17.223], [0.416, 2.284, 14.732], [7.636, 1.567, 11.708], [1.008, 8.079, 13.954], [3.48, 10.575, 13.748], [3.066, 10.811, 15.95], [3.071, 5.754, 17.74], [-0.102, 6.214, 14.182], [1.348, 10.307, 14.065], [4.807, 9.243, 17.678], [7.933, 1.008, 13.702], [6.026, 3.85, 16.572], [5.782, 5.778, 18.539], [6.237, 2.88, 12.667], [6.838, 2.659, 14.814], [4.824, 6.922, 16.066]]}, "notes_on_the_results": {"known_limit": "Where our DFT code holds a lanthanide's 4f shell in the core, it uses pslibrary's PAW files with an added f projector. That projector was set by agreement with VASP, so a repeat in VASP isn't wholly independent. "}, "run_times": ["melt and quench of 2 cells with the learned potential PET-MAD, 64 runs (164 atoms): 3,390 to 8,119 s each on 4 vCPUs (AMD EPYC).", "r²SCAN relaxation in our DFT code, 128 runs (164 atoms): 139 to 1,400 s each on 16 vCPUs (AMD EPYC, Intel Xeon).", "HSE06 single point in our DFT code, 4 runs (164 atoms): 642 to 1,086 s each on 16 vCPUs (AMD EPYC, Intel Xeon)."]}